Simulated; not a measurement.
{"formula": "SiS", "space_group": "Cmc2_1", "property": "second-order optical susceptibility", "method": {"name": "r²SCAN perturbation theory to third order, for the electrons at low frequency with the ions held, on the structure from r²SCAN+rVV10", "program": "The DFT code, with our own scripts for the figures over directions", "known_error": "The error of these figures isn't known, since our tests against measurement counted no such run."}, "notes": ["The response has local fields but no excitons, and keeps r²SCAN's own gap, which is about 0.4 eV on its k-mesh, though a mesh can miss the band edges."], "caution": "Some of these results are doubtful; see the notes after them.", "values": {"powder_d_pm_per_V": null, "largest_d_with_pump_and_harmonic_polarised_alike_pm_per_V": null}, "structure": {"cell": {"a": 3.315, "b": 13.579, "c": 3.934}, "sites": [["Si", "4a", 0, 0.0483, 0], ["S", "4a", 0, 0.3506, 0.4758]], "relaxed_in": "r²SCAN+rVV10", "starting_structure": "a calculated one from the Alexandria database"}, "ground_state": {"method": "r²SCAN+rVV10", "program": "dft", "energy_above_hull_meV_per_atom": 76, "magnetic_order": "none"}, "notes_on_the_results": {"notes": ["This run failed a check, so its figures are only in these notes, as calculated, and aren't given as values. In r²SCAN+rVV10 the least direct gap is only 0.48 eV, under our limit of 0.7 eV, below which a response of third order depends strongly on the gap, and may not be converged.", "d = χ⁽²⁾/2 in pm/V, with x, y and z along a, b and c: d₃₃ = −2700, d₃₁ = −141, d₃₂ = −34.7, and symmetry gives the rest.", "Kurtz and Perry's root mean square over orientations, as for a powder, is 1178 pm/V. With the pump and its harmonic polarised alike, d reaches 2700 pm/V, along c.", "The electrons' refractive index at low frequency is 2.597 for light polarised along a, 2.160 along b and 3.144 along c. Miller's ratio, the powder's d over the cube of the mean susceptibility of 6.10, is 5.190 pm/V. The run bounds its own numerical error at 12.8 pm/V in an entry of d.", "The remaining notes are on the crystal's structure and ground state.", "In r²SCAN+rVV10, a gap as narrow as this crystal's is often half the real one, or less."]}, "run_times": {"this_property": ["r²SCAN DFPT Raman tensors and χ⁽²⁾ with their ground state (4 atoms, 294 k-points, 2,366-point k-mesh for the density and further k-points of its own for the field's response): 65 s on 16 vCPUs (Intel Xeon)."]}}